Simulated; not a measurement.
{"material": "amorphous SiO₂/largely crystalline HfO₂ with an oxide layer of 75% Ti and 25% Lu", "family": "dipole layers between amorphous silica and largely crystalline hafnia", "design": {"dopant": "Ti", "codopant": "Lu", "share": 25}, "added_cations_1e14_per_cm2": {"Lu": 1.81, "Ti": 5.44}, "method": "Learned potentials made this structure. NEP89 quenched the two films, and PET-MAD relaxed them, and then, with every mass set to 25 u, melted the middle of the stack at 5000 K, held it at 3200 K for 4.5 ps, cooled it to 1400 K in 9 ps and then to 100 K, and relaxed it. r²SCAN at 500 eV (PAW, Γ point, dipole correction) then relaxed it for up to 12 steps, towards 0.12 eV/Å. Atoms tagged 0 stayed where the potentials put them, and those tagged 2 moved as one body. The undoped stacks' and crystalline oxides' values were calculated beforehand in the DFT code, with the same PAW files. A threshold shift is the vacuum step of a blank, which is the same stack with a layer of HfO₂, less this stack's.", "check_against_measurements": "This method missed its check: for six elements, differences between mean shifts were 0.32 V off, where 0.25 was allowed and predicting no change gives 0.44. That supports a large change's direction, and not its size. The other quantities are unchecked. No measured shift was compared for Lu. Measured with Ti alone, in other stacks: about +0.25 V for 1 nm of its oxide (Maeng et al., Applied Physics Letters 96, 082905, 2010).", "limits": "There is no silicon channel, gate metal or fixed charge, and the layer was put at the interface by hand. The potentials have no explicit long-range electrostatics. PET-MAD's energies favour large dipoles more than r²SCAN's do, so it probably exaggerates differences between layers. The slab's free faces can set its gap. The melt's height is fixed by an assumed volume for each oxide, which the added thickness mostly repeats.", "note": "This is one small glass. Its step scatters from glass to glass by 0.6 to 1.2 V, depending on the layer, so only the mean of many is a prediction. A state's shares are as the DFT code divides it among the atoms, and another division would give other shares.", "zero_of_the_shifts": "The blank only adds HfO₂ to HfO₂, which should shift nothing, yet its vacuum step lies 0.26 ± 0.05 V from that of the stack with no layer, for an unknown cause. So the zero of these shifts is unsure by about that much, and those from the blank were mostly more negative than the measured ones. This layer's mean shift is negative from the blank and positive from the stack with no layer, so the calculation doesn't show which way it moves a threshold.", "threshold_shift_of_all_cells_V": {"mean": -0.099, "standard_error": 0.064, "cells": 126, "mean_from_the_stack_with_no_layer": 0.167}, "r2SCAN": {"vacuum_step_hafnia_less_silica_eV": 0.243, "slab_gap_eV": 2.205, "highest_filled_state_shares": {"Si": 0.0, "O": 0.96, "Hf": 0.04, "Ti": 0.0, "Lu": 0.0}, "lowest_empty_state_shares": {"Si": 0.01, "O": 0.23, "Hf": 0.02, "Ti": 0.73, "Lu": 0.01}, "threshold_shift_V": -1.509, "largest_force_left_eV_per_angstrom": 0.248, "dopants": {"Lu": {"effective_coordination_number": 5.26, "oxygen_bond_angstrom": 2.195, "share_of_its_oxygens_on_Si": 0.36, "share_of_its_oxygens_on_Hf": 0.73}, "Ti": {"effective_coordination_number": 4.44, "oxygen_bond_angstrom": 1.881, "share_of_its_oxygens_on_Si": 0.4, "share_of_its_oxygens_on_Hf": 0.48}}, "Si_O_Si_bridges": 42, "oxygens_on_one_Si": 13, "O_O_bonds": 0}, "structure_from_the_learned_potentials": {"cell_angstrom": [10.5, 10.5, 29.0], "elements": "Si O Si O O O O O O Si O O Si O O O Si O O O Si O O O Si O O O O O Si O Si Si Si Si Si Si O O O O O Si Si O O O Si O O Si O Si Si O O Si O Si O O O O Si O O O O O Si O O O O Hf O O O O Hf O O Hf O Hf Hf O O O O O Hf O Hf O Hf O Hf Hf Hf O Hf O Hf O Hf O Hf O O Hf O O Hf O Hf O O O O O O Hf Hf Hf Hf O O O O Hf O O O O O O O O O Hf O O O O O O O Ti O Lu Ti O Ti Ti Lu O O O Ti O O Ti O O O", "tags": "11010110011110111000000011111010111100011100100100101001100110111001000112222112122212121111211211121212221122211211221112111221122222221111221211111111111111111111111", "positions_angstrom": [[4.057, 2.482, 11.636], [7.996, 1.912, 12.666], [9.562, 9.841, 6.57], [9.576, 4.082, 13.149], [8.583, 8.67, 5.962], [9.294, 3.801, 10.26], [5.931, 2.232, 15.312], [3.155, 3.699, 8.126], [9.185, 4.072, 5.866], [3.219, 5.375, 11.636], [8.97, 9.823, 12.748], [10.494, 6.005, 10.952], [7.441, 7.43, 9.745], [2.905, 9.26, 7.858], [4.665, 6.373, 12.076], [6.715, 3.296, 10.32], [2.483, 9.124, 9.445], [1.441, 1.63, 7.561], [7.373, 2.01, 6.045], [2.531, 6.176, 7.575], [7.741, 3.559, 6.497], [5.068, 5.57, 7.855], [2.299, 7.861, 5.635], [6.284, 1.317, 8.317], [1.495, 1.382, 10.821], [0.116, 1.472, 11.648], [7.592, 5.79, 9.675], [4.103, 3.993, 12.283], [0.255, 8.247, 12.157], [8.574, 0.166, 7.587], [4.698, 7.918, 11.402], [7.752, 3.458, 8.152], [5.468, 9.317, 14.018], [6.077, 1.883, 9.796], [6.65, 1.072, 12.412], [9.131, 8.32, 12.139], [7.122, 0.737, 7.06], [2.515, 6.272, 5.958], [0.587, 4.054, 7.581], [1.884, 0.034, 10.017], [6.526, 10.411, 13.481], [3.5, 5.418, 10.003], [2.121, 0.061, 5.657], [1.067, 1.28, 5.992], [7.892, 4.181, 9.603], [4.037, 5.784, 5.481], [10.129, 0.573, 5.658], [1.364, 7.986, 9.743], [3.575, 5.255, 8.41], [0.416, 9.106, 7.082], [2.699, 1.681, 11.873], [7.108, 8.424, 6.661], [4.5, 2.181, 10.117], [5.492, 5.781, 6.295], [1.964, 9.177, 6.532], [6.317, 8.052, 14.5], [3.8, 8.615, 10.252], [1.657, 3.068, 8.297], [7.347, 8.009, 8.221], [1.559, 1.82, 15.276], [6.173, 7.802, 10.704], [6.373, 9.893, 6.502], [1.81, 4.428, 11.864], [1.371, 2.709, 9.847], [1.016, 7.248, 11.149], [0.985, 2.749, 5.283], [1.237, 5.369, 5.41], [6.546, 0.71, 10.839], [6.233, 7.219, 6.029], [6.572, 4.59, 5.969], [0.334, 4.105, 5.98], [4.607, 8.899, 12.698], [5.526, 9.012, 17.768], [2.409, 8.23, 21.896], [0.646, 3.296, 23.711], [4.158, 7.116, 22.183], [5.903, 5.709, 21.697], [2.546, 9.608, 18.565], [4.031, 0.684, 17.349], [7.662, 0.489, 23.648], [9.573, 0.201, 16.691], [4.154, 3.3, 23.71], [0.652, 0.487, 23.654], [4.152, 1.865, 22.185], [3.578, 7.334, 17.533], [0.658, 7.113, 22.19], [9.5, 2.856, 19.292], [7.65, 3.299, 23.707], [5.595, 5.586, 17.715], [8.478, 3.87, 15.876], [0.549, 7.426, 20.149], [4.245, 7.396, 20.026], [9.4, 4.449, 23.285], [3.123, 2.164, 14.863], [5.697, 3.015, 19.625], [2.396, 0.452, 21.7], [2.343, 7.684, 19.289], [1.731, 5.749, 16.129], [10.35, 4.687, 16.351], [2.4, 4.448, 23.285], [8.198, 7.85, 15.625], [5.902, 2.98, 21.89], [9.357, 7.986, 19.092], [4.15, 5.74, 23.651], [0.648, 1.862, 22.183], [4.164, 8.548, 23.711], [5.877, 7.343, 18.776], [3.97, 1.942, 19.951], [5.903, 4.45, 23.279], [7.657, 8.549, 23.709], [5.908, 8.232, 21.888], [6.482, 4.369, 16.271], [6.173, 2.808, 17.742], [9.401, 5.709, 21.704], [2.603, 4.01, 19.947], [9.102, 1.51, 14.823], [9.411, 9.701, 23.28], [9.411, 8.23, 21.896], [0.644, 7.664, 17.772], [2.815, 3.352, 17.987], [9.107, 1.825, 17.746], [0.662, 8.545, 23.717], [9.847, 6.461, 15.544], [3.348, 5.288, 17.174], [2.541, 1.189, 18.458], [7.653, 1.865, 22.178], [5.911, 9.698, 23.28], [7.782, 9.929, 16.223], [4.498, 4.512, 15.515], [5.905, 0.456, 21.697], [7.649, 5.741, 23.657], [7.658, 7.116, 22.184], [4.154, 0.489, 23.653], [2.399, 2.977, 21.899], [9.406, 0.455, 21.693], [2.394, 5.704, 21.701], [4.474, 4.496, 19.947], [7.642, 2.581, 20.08], [7.546, 7.444, 19.976], [10.067, 8.95, 15.605], [0.652, 5.738, 23.662], [2.409, 9.698, 23.285], [9.941, 4.476, 18.288], [9.4, 2.983, 21.891], [5.203, 1.902, 12.689], [2.373, 6.802, 11.902], [2.383, 8.714, 15.749], [0.945, 0.807, 14.151], [0.786, 3.226, 15.422], [3.701, 9.21, 16.909], [8.128, 7.458, 17.551], [6.092, 0.632, 16.751], [4.651, 3.005, 14.393], [6.672, 4.094, 13.9], [0.036, 4.293, 11.539], [8.339, 3.187, 14.111], [6.591, 6.197, 13.392], [0.949, 2.341, 19.845], [7.132, 6.071, 15.473], [1.298, 1.058, 16.749], [9.834, 0.816, 13.228], [8.389, 7.266, 13.107], [4.75, 9.927, 15.326], [0.884, 7.646, 16.028], [2.226, 5.646, 18.901], [8.65, 8.138, 10.576], [9.578, 9.794, 18.487]]}, "structure_after_r2SCAN": {"cell_angstrom": [10.5, 10.5, 29.0], "elements": "Si O Si O O O O O O Si O O Si O O O Si O O O Si O O O Si O O O O O Si O Si Si Si Si Si Si O O O O O Si Si O O O Si O O Si O Si Si O O Si O Si O O O O Si O O O O O Si O O O O Hf O O O O Hf O O Hf O Hf Hf O O O O O Hf O Hf O Hf O Hf Hf Hf O Hf O Hf O Hf O Hf O O Hf O O Hf O Hf O O O O O O Hf Hf Hf Hf O O O O Hf O O O O O O O O O Hf O O O O O O O Ti O Lu Ti O Ti Ti Lu O O O Ti O O Ti O O O", "tags": "11010110011110111000000011111010111100011100100100101001100110111001000112222112122212121111211211121212221122211211221112111221122222221111221211111111111111111111111", "positions_angstrom": [[4.121, 2.483, 11.632], [8.058, 1.939, 12.575], [9.562, 9.841, 6.57], [9.638, 4.164, 13.044], [8.583, 8.67, 5.962], [9.302, 3.756, 10.226], [6.159, 2.328, 15.2], [3.155, 3.699, 8.126], [9.185, 4.072, 5.866], [3.254, 5.379, 11.626], [9.103, 9.892, 12.583], [10.596, 5.902, 10.762], [7.44, 7.414, 9.735], [2.905, 9.26, 7.858], [4.662, 6.4, 12.082], [6.713, 3.305, 10.309], [2.477, 9.15, 9.448], [1.441, 1.63, 7.561], [7.373, 2.01, 6.045], [2.531, 6.176, 7.575], [7.741, 3.559, 6.497], [5.068, 5.57, 7.855], [2.299, 7.861, 5.635], [6.284, 1.317, 8.317], [1.553, 1.424, 10.834], [0.182, 1.621, 11.657], [7.603, 5.78, 9.668], [4.181, 4.003, 12.242], [0.234, 8.085, 12.16], [8.574, 0.166, 7.587], [4.696, 7.938, 11.38], [7.752, 3.458, 8.152], [5.516, 9.394, 13.959], [6.094, 1.889, 9.784], [6.741, 1.067, 12.343], [9.141, 8.35, 12.092], [7.122, 0.737, 7.06], [2.515, 6.272, 5.958], [0.587, 4.054, 7.581], [1.886, 0.071, 10.017], [6.661, 10.36, 13.358], [3.532, 5.421, 9.993], [2.121, 0.061, 5.657], [1.067, 1.28, 5.992], [7.905, 4.174, 9.602], [4.037, 5.784, 5.481], [10.129, 0.573, 5.658], [1.341, 8.031, 9.73], [3.575, 5.255, 8.41], [0.416, 9.106, 7.082], [2.766, 1.684, 11.875], [7.108, 8.424, 6.661], [4.518, 2.165, 10.103], [5.492, 5.781, 6.295], [1.964, 9.177, 6.532], [6.266, 8.12, 14.555], [3.799, 8.642, 10.237], [1.657, 3.068, 8.297], [7.347, 8.009, 8.221], [1.713, 1.943, 15.192], [6.158, 7.785, 10.667], [6.373, 9.893, 6.502], [1.874, 4.43, 11.898], [1.408, 2.752, 9.857], [1.019, 7.185, 11.085], [0.985, 2.749, 5.283], [1.237, 5.369, 5.41], [6.605, 0.7, 10.779], [6.233, 7.219, 6.029], [6.572, 4.59, 5.969], [0.334, 4.105, 5.98], [4.64, 8.937, 12.66], [5.671, 9.16, 17.619], [2.508, 8.527, 21.656], [0.745, 3.593, 23.471], [4.256, 7.413, 21.943], [6.002, 6.006, 21.457], [2.712, 9.717, 18.35], [4.171, 0.821, 17.22], [7.761, 0.786, 23.408], [9.717, 0.329, 16.584], [4.252, 3.597, 23.47], [0.751, 0.784, 23.414], [4.25, 2.162, 21.945], [3.949, 7.33, 17.29], [0.756, 7.41, 21.95], [9.588, 3.036, 19.078], [7.748, 3.596, 23.467], [6.073, 5.409, 18.008], [8.577, 3.947, 15.696], [0.683, 7.63, 19.92], [4.351, 7.616, 19.806], [9.499, 4.746, 23.044], [3.281, 2.306, 14.786], [5.843, 3.625, 19.413], [2.495, 0.75, 21.459], [2.458, 7.822, 19.064], [1.789, 5.889, 15.832], [10.418, 4.821, 16.085], [2.498, 4.745, 23.044], [8.262, 7.987, 15.506], [6.0, 3.278, 21.649], [9.467, 8.143, 18.941], [4.249, 6.037, 23.411], [0.746, 2.16, 21.942], [4.263, 8.845, 23.471], [5.992, 7.464, 18.629], [4.101, 2.293, 19.716], [6.002, 4.747, 23.038], [7.756, 8.846, 23.469], [6.007, 8.53, 21.648], [6.654, 4.413, 16.286], [6.23, 2.826, 17.644], [9.5, 6.006, 21.464], [2.59, 4.226, 19.717], [9.212, 1.596, 14.716], [9.51, 9.998, 23.04], [9.51, 8.528, 21.656], [0.769, 7.835, 17.533], [2.906, 3.536, 17.763], [9.103, 1.928, 17.601], [0.761, 8.842, 23.477], [9.907, 6.617, 15.347], [3.319, 5.409, 16.891], [2.756, 1.346, 18.391], [7.752, 2.162, 21.938], [6.009, 9.995, 23.04], [7.917, 10.043, 16.111], [4.723, 4.634, 15.46], [6.004, 0.753, 21.457], [7.748, 6.038, 23.416], [7.756, 7.413, 21.944], [4.253, 0.786, 23.413], [2.498, 3.274, 21.659], [9.505, 0.752, 21.453], [2.493, 6.002, 21.461], [4.366, 4.801, 19.933], [7.747, 3.04, 19.864], [7.634, 7.7, 19.794], [10.157, 9.124, 15.377], [0.75, 6.035, 23.421], [2.508, 9.995, 23.045], [10.054, 4.62, 18.024], [9.499, 3.28, 21.651], [5.299, 1.9, 12.646], [2.397, 6.809, 11.832], [2.554, 8.754, 15.636], [1.108, 0.878, 14.095], [0.917, 3.341, 15.235], [3.882, 9.342, 16.762], [8.271, 7.573, 17.41], [6.254, 0.76, 16.749], [4.845, 3.099, 14.327], [6.74, 4.17, 13.706], [0.118, 4.207, 11.459], [8.368, 3.256, 13.943], [6.542, 6.279, 13.424], [1.025, 2.545, 19.656], [7.18, 6.147, 15.468], [1.429, 1.219, 16.664], [9.979, 0.84, 13.227], [8.309, 7.403, 13.096], [4.829, 10.146, 15.195], [0.958, 7.824, 15.796], [2.254, 5.845, 18.593], [8.659, 8.119, 10.542], [9.734, 9.936, 18.345]]}, "run_times": ["melt and quench of 2 cells with the learned potential PET-MAD, 64 runs (167 atoms): 2,076 to 5,847 s each on 4 vCPUs (AMD EPYC, Intel Xeon).", "r²SCAN relaxation, 128 runs (167 atoms): 122 to 1,165 s each on 16 vCPUs (AMD EPYC, Intel Xeon).", "HSE06 single point, 4 runs (167 atoms): 754 to 1,381 s each on 16 vCPUs (Intel Xeon)."]}